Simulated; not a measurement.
{"material": "amorphous SiO₂/largely crystalline HfO₂ with an oxide layer of 75% Sc and 25% La", "family": "dipole layers between amorphous silica and largely crystalline hafnia", "design": {"dopant": "La", "codopant": "Sc", "share": 75}, "added_cations_1e14_per_cm2": {"La": 1.81, "Sc": 5.44}, "method": "Learned potentials made this structure. NEP89 quenched the two films, and PET-MAD relaxed them, and then, with every mass set to 25 u, melted the middle of the stack at 5000 K, held it at 3200 K for 4.5 ps, cooled it to 1400 K in 9 ps and then to 100 K, and relaxed it. r²SCAN at 500 eV (PAW, Γ point, dipole correction) then relaxed it for up to 12 steps, towards 0.12 eV/Å. Atoms tagged 0 stayed where the potentials put them, and those tagged 2 moved as one body. The undoped stacks' and crystalline oxides' values were calculated beforehand in the DFT code, with the same PAW files. A threshold shift is the vacuum step of a blank, which is the same stack with a layer of HfO₂, less this stack's.", "check_against_measurements": "This method missed its check: for six elements, differences between mean shifts were 0.32 V off, where 0.25 was allowed and predicting no change gives 0.44. That supports a large change's direction, and not its size. The other quantities are unchecked. Measured with Sc alone, in other stacks: −0.05 V for a whole film of its oxide, with fixed charge taken out (Adachi et al., ECS Transactions 11(4), 157, 2007).", "limits": "There is no silicon channel, gate metal or fixed charge, and the layer was put at the interface by hand. The potentials have no explicit long-range electrostatics. PET-MAD's energies favour large dipoles more than r²SCAN's do, so it probably exaggerates differences between layers. The slab's free faces can set its gap. The melt's height is fixed by an assumed volume for each oxide, which the added thickness mostly repeats.", "note": "This is one small glass. Its step scatters from glass to glass by 0.6 to 1.2 V, depending on the layer, so only the mean of many is a prediction. A state's shares are as the DFT code divides it among the atoms, and another division would give other shares.", "zero_of_the_shifts": "The blank only adds HfO₂ to HfO₂, which should shift nothing, yet its vacuum step lies 0.26 ± 0.05 V from that of the stack with no layer, for an unknown cause. So the zero of these shifts is unsure by about that much, and those from the blank were mostly more negative than the measured ones.", "threshold_shift_of_all_cells_V": {"mean": -0.344, "standard_error": 0.061, "cells": 128, "mean_from_the_stack_with_no_layer": -0.079}, "r2SCAN": {"vacuum_step_hafnia_less_silica_eV": -1.236, "slab_gap_eV": 4.308, "highest_filled_state_shares": {"O": 0.94, "Si": 0.0, "Hf": 0.05, "Sc": 0.0, "La": 0.0}, "lowest_empty_state_shares": {"O": 0.45, "Si": 0.0, "Hf": 0.47, "Sc": 0.07, "La": 0.01}, "threshold_shift_V": -0.356, "largest_force_left_eV_per_angstrom": 0.092, "dopants": {"La": {"effective_coordination_number": 5.65, "oxygen_bond_angstrom": 2.465, "share_of_its_oxygens_on_Si": 0.27, "share_of_its_oxygens_on_Hf": 0.55}, "Sc": {"effective_coordination_number": 5.18, "oxygen_bond_angstrom": 2.088, "share_of_its_oxygens_on_Si": 0.12, "share_of_its_oxygens_on_Hf": 0.76}}, "Si_O_Si_bridges": 46, "oxygens_on_one_Si": 4, "O_O_bonds": 0}, "structure_from_the_learned_potentials": {"cell_angstrom": [10.5, 10.5, 29.0], "elements": "O O O Si O O Si O O Si Si Si O O Si Si O Si O Si O Si Si Si O O Si O Si O O O Si Si O O Si O O Si O O Si O O O O O O O O O O Si O Si Si O O Si O O O O O O O O Si O O O O O O O Hf Hf Hf Hf Hf Hf O Hf O Hf O O O O Hf O Hf O O O Hf O O Hf O O O O O O Hf Hf O O O O Hf Hf O O O O O O O O O O Hf O O O O O Hf Hf Hf Hf O Hf O Hf O O O O O Hf O O O O Sc O Sc Sc O Sc La O Sc O O La O O Sc O", "tags": "10010000100000111011110111110010001010000100001011110011000110000111010121122221211111121222112222112211111121212121211121222121221122221212122111111111111111111111", "positions_angstrom": [[2.05, 10.049, 13.135], [1.394, 6.51, 7.473], [8.62, 4.161, 5.215], [0.391, 6.679, 11.095], [8.257, 10.079, 8.755], [5.277, 7.773, 5.687], [3.845, 8.242, 6.255], [9.301, 0.424, 6.654], [4.991, 8.399, 10.109], [4.896, 7.31, 8.966], [1.675, 0.043, 8.841], [8.517, 4.153, 8.343], [9.757, 8.275, 7.387], [2.667, 0.768, 7.804], [8.065, 10.453, 10.324], [7.04, 2.523, 11.133], [5.626, 2.395, 11.942], [6.628, 7.547, 6.541], [4.248, 6.05, 9.781], [2.765, 0.275, 11.878], [4.008, 2.208, 9.926], [7.12, 7.356, 12.876], [4.367, 3.67, 6.258], [5.474, 9.351, 11.269], [8.982, 9.433, 11.193], [9.785, 5.646, 11.686], [8.297, 5.204, 11.22], [0.444, 7.984, 12.158], [2.022, 5.938, 6.09], [6.277, 7.185, 8.108], [8.628, 7.859, 13.314], [3.202, 4.806, 6.124], [3.911, 0.792, 6.793], [8.727, 9.536, 7.305], [6.52, 2.694, 9.575], [3.847, 7.892, 7.859], [9.628, 8.952, 12.608], [3.892, 2.138, 5.835], [4.679, 3.568, 7.847], [0.535, 7.675, 8.193], [0.061, 2.708, 6.384], [7.783, 3.801, 11.812], [7.195, 4.681, 5.886], [7.486, 8.92, 6.473], [1.434, 8.998, 8.437], [0.747, 5.16, 5.373], [5.871, 7.302, 16.81], [3.81, 9.864, 6.012], [10.466, 7.184, 9.629], [8.256, 1.43, 11.0], [6.263, 8.64, 12.461], [2.98, 1.851, 12.242], [7.202, 4.192, 7.424], [10.064, 4.243, 6.035], [7.252, 6.378, 11.596], [3.409, 5.816, 11.191], [5.148, 2.332, 8.776], [7.341, 6.294, 5.824], [0.371, 0.977, 8.64], [4.108, 2.733, 11.464], [2.07, 0.068, 10.424], [2.702, 7.331, 5.501], [9.688, 4.899, 7.486], [8.979, 2.593, 8.46], [5.714, 4.137, 5.408], [3.637, 6.846, 12.396], [1.793, 5.915, 10.93], [8.301, 5.032, 9.636], [9.943, 1.676, 7.508], [4.226, 10.094, 11.907], [5.21, 1.019, 7.789], [6.468, 10.366, 10.548], [10.015, 0.805, 23.785], [6.265, 7.002, 19.651], [6.58, 4.175, 19.944], [1.265, 3.198, 21.769], [3.018, 4.616, 22.25], [1.265, 1.953, 23.356], [8.271, 7.198, 23.36], [1.238, 6.523, 16.547], [6.517, 4.617, 22.249], [8.499, 3.304, 19.6], [3.451, 0.121, 16.365], [8.034, 8.126, 19.618], [4.153, 8.087, 14.858], [8.274, 0.585, 14.997], [8.317, 6.763, 18.208], [8.277, 8.447, 21.777], [8.197, 1.322, 19.354], [1.267, 5.726, 21.969], [10.018, 9.862, 22.263], [1.269, 8.448, 21.776], [3.005, 3.698, 16.661], [0.597, 7.673, 18.009], [10.021, 8.494, 23.739], [3.017, 8.496, 23.733], [8.266, 1.951, 23.355], [3.015, 3.248, 23.725], [2.878, 2.533, 18.444], [6.399, 2.912, 15.592], [10.016, 3.247, 23.73], [4.766, 0.478, 21.966], [9.964, 9.412, 20.024], [7.085, 9.502, 15.402], [6.536, 9.555, 20.188], [4.75, 4.45, 17.903], [4.703, 8.236, 19.682], [10.059, 3.667, 16.659], [4.768, 5.73, 21.962], [1.296, 4.673, 17.727], [6.514, 3.247, 23.72], [3.01, 4.456, 20.206], [3.015, 9.864, 22.259], [6.584, 0.398, 18.559], [3.022, 6.053, 23.778], [8.296, 4.082, 17.813], [8.269, 0.474, 21.97], [10.025, 4.447, 20.174], [3.019, 5.607, 15.9], [10.094, 5.589, 15.909], [3.016, 0.808, 23.781], [8.921, 2.512, 15.565], [1.264, 0.476, 21.972], [4.764, 3.204, 21.766], [6.516, 9.865, 22.258], [8.119, 9.475, 18.123], [6.518, 6.054, 23.777], [9.789, 0.103, 16.432], [8.272, 3.198, 21.768], [8.269, 5.727, 21.966], [9.837, 0.324, 18.401], [4.601, 3.425, 19.577], [4.765, 1.954, 23.35], [4.77, 7.2, 23.356], [10.017, 6.052, 23.782], [10.018, 4.613, 22.254], [4.994, 9.555, 18.119], [1.268, 7.199, 23.361], [10.309, 2.391, 18.475], [6.519, 8.496, 23.73], [3.131, 9.785, 20.118], [4.768, 8.452, 21.774], [6.514, 0.807, 23.779], [1.449, 8.608, 19.533], [6.735, 1.324, 16.785], [5.077, 1.504, 19.231], [9.684, 10.171, 13.684], [1.318, 7.976, 15.144], [6.638, 5.497, 18.056], [3.774, 4.295, 11.639], [1.297, 3.669, 19.496], [2.617, 8.077, 13.628], [4.441, 3.019, 15.468], [3.342, 0.511, 18.347], [1.416, 0.327, 15.369], [6.953, 1.74, 14.109], [5.023, 6.226, 15.407], [3.02, 7.36, 19.23], [6.603, 6.658, 14.191], [8.225, 7.485, 16.011], [1.347, 2.719, 15.918], [6.58, 4.878, 16.008], [5.127, 9.265, 16.053], [1.34, 10.341, 18.338]]}, "structure_after_r2SCAN": {"cell_angstrom": [10.5, 10.5, 29.0], "elements": "O O O Si O O Si O O Si Si Si O O Si Si O Si O Si O Si Si Si O O Si O Si O O O Si Si O O Si O O Si O O Si O O O O O O O O O O Si O Si Si O O Si O O O O O O O O Si O O O O O O O Hf Hf Hf Hf Hf Hf O Hf O Hf O O O O Hf O Hf O O O Hf O O Hf O O O O O O Hf Hf O O O O Hf Hf O O O O O O O O O O Hf O O O O O Hf Hf Hf Hf O Hf O Hf O O O O O Hf O O O O Sc O Sc Sc O Sc La O Sc O O La O O Sc O", "tags": "10010000100000111011110111110010001010000100001011110011000110000111010121122221211111121222112222112211111121212121211121222121221122221212122111111111111111111111", "positions_angstrom": [[2.178, 9.896, 13.126], [1.394, 6.51, 7.473], [8.62, 4.161, 5.215], [0.427, 6.593, 11.064], [8.257, 10.079, 8.755], [5.277, 7.773, 5.687], [3.845, 8.242, 6.255], [9.301, 0.424, 6.654], [4.998, 8.372, 10.124], [4.896, 7.31, 8.966], [1.675, 0.043, 8.841], [8.517, 4.153, 8.343], [9.757, 8.275, 7.387], [2.667, 0.768, 7.804], [8.135, 10.439, 10.331], [7.05, 2.494, 11.135], [5.65, 2.318, 11.96], [6.628, 7.547, 6.541], [4.256, 6.012, 9.721], [2.801, 0.21, 11.872], [4.021, 2.16, 9.928], [7.143, 7.296, 12.832], [4.367, 3.67, 6.258], [5.517, 9.306, 11.283], [9.102, 9.442, 11.172], [9.805, 5.577, 11.666], [8.304, 5.178, 11.205], [0.504, 7.884, 12.122], [2.022, 5.938, 6.09], [6.277, 7.185, 8.108], [8.661, 7.801, 13.221], [3.202, 4.806, 6.124], [3.911, 0.792, 6.793], [8.727, 9.536, 7.305], [6.517, 2.688, 9.582], [3.847, 7.892, 7.859], [9.722, 8.868, 12.562], [3.892, 2.138, 5.835], [4.679, 3.568, 7.847], [0.535, 7.675, 8.193], [0.061, 2.708, 6.384], [7.768, 3.791, 11.812], [7.195, 4.681, 5.886], [7.486, 8.92, 6.473], [1.434, 8.998, 8.437], [0.747, 5.16, 5.373], [6.088, 7.078, 16.808], [3.81, 9.864, 6.012], [10.482, 7.137, 9.616], [8.288, 1.432, 10.975], [6.222, 8.564, 12.516], [2.99, 1.79, 12.255], [7.202, 4.192, 7.424], [10.064, 4.243, 6.035], [7.269, 6.381, 11.51], [3.432, 5.732, 11.121], [5.148, 2.332, 8.776], [7.341, 6.294, 5.824], [0.371, 0.977, 8.64], [4.13, 2.661, 11.474], [2.068, 0.037, 10.43], [2.702, 7.331, 5.501], [9.688, 4.899, 7.486], [8.979, 2.593, 8.46], [5.714, 4.137, 5.408], [3.679, 6.78, 12.298], [1.811, 5.803, 10.877], [8.299, 5.024, 9.626], [9.943, 1.676, 7.508], [4.296, 10.13, 11.848], [5.21, 1.019, 7.789], [6.561, 10.282, 10.602], [10.396, 0.48, 23.75], [6.643, 6.733, 19.627], [6.951, 3.893, 19.939], [1.646, 2.874, 21.734], [3.399, 4.291, 22.215], [1.646, 1.628, 23.322], [8.652, 6.873, 23.325], [1.512, 6.272, 16.554], [6.898, 4.292, 22.215], [8.868, 3.0, 19.588], [3.778, -0.097, 16.324], [8.426, 7.87, 19.561], [4.35, 7.792, 14.862], [8.484, 0.381, 15.04], [8.648, 6.514, 18.133], [8.658, 8.122, 21.742], [8.544, 1.034, 19.34], [1.648, 5.401, 21.935], [10.399, 9.537, 22.228], [1.65, 8.123, 21.742], [3.352, 3.464, 16.63], [0.92, 7.386, 18.052], [10.402, 8.169, 23.704], [3.398, 8.171, 23.698], [8.648, 1.626, 23.32], [3.396, 2.924, 23.69], [3.25, 2.272, 18.388], [6.85, 2.814, 15.611], [10.397, 2.922, 23.695], [5.147, 0.153, 21.931], [10.33, 9.126, 20.012], [7.335, 9.262, 15.41], [6.91, 9.273, 20.134], [5.154, 4.178, 17.868], [5.084, 7.97, 19.626], [10.378, 3.413, 16.644], [5.149, 5.405, 21.927], [1.623, 4.41, 17.716], [6.895, 2.922, 23.686], [3.387, 4.148, 20.171], [3.396, 9.539, 22.224], [6.947, 0.119, 18.492], [3.402, 5.728, 23.743], [8.614, 3.784, 17.809], [8.65, 0.149, 21.936], [10.394, 4.154, 20.145], [3.283, 5.382, 15.929], [10.386, 5.318, 15.903], [3.397, 0.483, 23.746], [9.174, 2.387, 15.504], [1.645, 0.151, 21.937], [5.145, 2.879, 21.732], [6.897, 9.54, 22.223], [8.506, 9.229, 18.082], [6.899, 5.729, 23.742], [10.078, 0.022, 16.427], [8.653, 2.874, 21.734], [8.65, 5.402, 21.931], [10.19, 0.058, 18.392], [4.984, 3.137, 19.542], [5.146, 1.629, 23.316], [5.151, 6.875, 23.321], [10.398, 5.727, 23.747], [10.399, 4.288, 22.22], [5.339, 9.32, 18.073], [1.649, 6.874, 23.326], [10.661, 2.119, 18.473], [6.9, 8.171, 23.695], [3.51, 9.506, 20.084], [5.149, 8.127, 21.739], [6.895, 0.482, 23.744], [1.823, 8.335, 19.518], [7.108, 1.157, 16.77], [5.451, 1.227, 19.193], [9.858, 10.017, 13.688], [1.52, 7.735, 15.158], [7.008, 5.242, 18.107], [3.815, 4.23, 11.608], [1.664, 3.384, 19.463], [2.808, 7.918, 13.652], [4.88, 3.076, 15.41], [3.703, 0.244, 18.308], [1.683, 0.134, 15.385], [7.212, 1.576, 14.124], [5.254, 5.938, 15.449], [3.395, 7.102, 19.188], [6.707, 6.472, 14.104], [8.406, 7.071, 15.865], [1.685, 2.494, 15.88], [7.068, 4.821, 15.998], [5.386, 8.976, 16.012], [1.692, 10.066, 18.297]]}, "run_times": ["melt and quench of 2 cells with the learned potential PET-MAD, 64 runs (164 atoms): 1,986 to 5,424 s each on 4 vCPUs (AMD EPYC, Intel Xeon).", "r²SCAN relaxation, 128 runs (164 atoms): 110 to 802 s each on 16 vCPUs (AMD EPYC, Intel Xeon).", "HSE06 single point, 4 runs (164 atoms): 373 to 626 s each on 16 vCPUs (AMD EPYC, Intel Xeon)."]}